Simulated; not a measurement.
{"formula": "BaLaAuSe3", "space_group": "Cmcm", "property": "refractive index and optical absorption", "method": {"name": "r²SCAN+rVV10 by independent particles, moved to HSE06's gap, without excitons, local fields, phonons or spin–orbit coupling", "program": "dft", "known_error": "In our tests on 54 crystals with direct gaps over 1.2 eV, it missed the refractive index measured below the gap by 3% on average, while Abbe numbers were about a quarter too high, and absorption near the edge was often only half the measured."}, "notes": ["If p, d or f levels of Au form a band edge, spin–orbit coupling mixes them, which can shrink the spread between polarisations. r²SCAN+rVV10 misplaces the f levels of La, so the transitions from or to them are unreliable.", "The onsets share the error of HSE06's gap. In our tests on 150 semiconductors to which it gave 1 to 4 eV, HSE06 missed the measured gap by 0.3 eV on average, and was up to about 1 eV too narrow in ionic ones.", "The remaining notes are on the crystal's structure and ground state.", "The gap in r²SCAN+rVV10 is typically 20 to 30% too narrow, by our tests."], "caution": "Some of these results are doubtful; see the notes after them.", "values": {"refractive_index_at_long_wavelengths": 2.67, "electronic_permittivity": 7.12, "refractive_index_at_589_nm": 2.95, "refractive_index_at_589_nm_by_polarisation": {"along a": 3.0, "along b": 2.9, "along c": 2.95}, "birefringence_at_long_wavelengths": 0.057, "birefringence_at_589_nm": 0.097, "abbe_number": null, "onset_of_direct_absorption_at_1_per_μm_eV": 2.38, "onset_above_band_gap_eV": 0.27, "onset_of_direct_absorption_at_10_per_μm_eV": 2.97, "direct_absorption_at_589_nm_per_μm": 0, "efficiency_of_an_ideal_solar_cell_0.5_μm_thick_by_direct_absorption_percent": 13.6}, "structure": {"cell": {"a": 4.333, "b": 14.15, "c": 11.041}, "sites": [["Ba", "4c", 0, 0.2496, 0.25], ["La", "4a", 0, 0, 0], ["Au", "4c", 0, 0.5336, 0.25], ["Se", "4c", 0, 0.9194, 0.25], ["Se", "8f", 0, 0.3569, 0.5598]], "relaxed_in": "r²SCAN+rVV10", "starting_structure": "a calculated one from the Open Quantum Materials Database"}, "ground_state": {"method": "r²SCAN+rVV10", "program": "dft", "energy_above_hull_meV_per_atom": 9, "magnetic_order": "none"}, "notes_on_the_results": {"notes": ["Every transition is moved up by 0.49 eV, which makes the least direct gap 2.25 eV, as in HSE06. The band gap in HSE06 is 2.11 eV, and without phonons nothing is absorbed between the two.", "The transition across r²SCAN+rVV10's least direct gap, at Γ, is allowed: its Kane energy 2|p|²/m is 1.91 eV, as a mean over polarisations (5.7 along a, 0.00 along b and 0.00 along c).", "Some polarisation reaches 1 per μm at 2.28 eV, and at 2.45 eV all of them do, a spread of 0.18 eV. By axis, it is first reached at 2.28 eV along a, 2.45 eV along b and 2.41 eV along c.", "Up to 9 eV, the mean ε₂, smoothed, has peaks of 10 at 4.0 eV and 7.6 at 7.4 eV.", "The mean index rises by 0.3121 from 656 to 486 nm, for an Abbe number of 6.2, which doesn't count, since the crystal absorbs at or near those wavelengths.", "Sunlight (AM1.5G) offers 12.3 mA/cm² above the band gap of 2.11 eV, of which a film 500 nm thick on a mirror, with no reflection at its front, absorbs 8.2 by direct transitions. With only the radiative loss of a perfect absorber with that gap, a film's efficiency would be 13.6%.", "Spin–orbit coupling, which is left out, narrows the least direct gap by 0.09 eV, and may move the onsets by as much."]}, "run_times": {"this_property": ["HSE06 single point with band energies (12 atoms, 24 k-points, bands at 4 k-points): 32 s on 16 vCPUs (AMD EPYC).", "r²SCAN+rVV10 single point with independent-particle optics, 2 runs (12 atoms, 81 k-points): 37 s (1 k-point for the optics, 57 empty bands) and 17 min (95 empty bands) on 4 vCPUs (AMD EPYC).", "Together these used 79 vCPU-minutes."]}}